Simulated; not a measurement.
{"material": "amorphous Hf₆₈Y₃₂ oxide", "family": "amorphous high-κ oxides", "design": {"base": "Hf", "second": "Y", "second_percent": 32, "third": null, "third_percent": 0, "fourth": null, "fourth_percent": 0, "nitrogen": 0}, "nominal_atomic_percent": {"Hf": 23.94, "O": 64.79, "Y": 11.27}, "method": "One cell of this glass, which learned potentials quenched from the melt and DFT then relaxed. One cell's values scatter about the glass's. Springs kept the hot anions from pairing. So fast a quench leaves more disorder than a real glass has, and the composition may really crystallise or unmix. VASP then calculated the cells in r²SCAN+rVV10 at one k-point, without spin. A cell counts as relaxed if no force is over 0.15 eV/Å. A learned potential proposes how the ions follow a strain or a field, and directions in which it slides are pinned. That can leave one cell's modulus a fifth too high. The moduli are Voigt's averages, an upper bound. Neighbours are counted within 1.32 times the cation's usual distance to its three nearest anions, and their means are over the cations. The mean bond length averages each kind of bond's median. The formation energy is from the elements' crystals and molecules, whose runs had their own cutoff and k-meshes, with no correction. The electrons' responses are plain r²SCAN's. The spectrum is of independent electrons on a finer mesh, with the empty bands raised by HSE06's shift. Tauc's line is fitted where α is 30,000 to 200,000 per cm, and no gap is given where it ends well below the cells' lowest transitions. The index is at 633 nm, from ε∞ in a finite field, with that spectrum's dispersion.", "check_against_measurements": {"summary": "Against measurements on dense films and bulk glasses of oxides and oxynitrides, this method's mean error, and its root-mean-square error in a change, were: density 1% low and 5% (45 cases); Young's modulus 18% low and 21% (29 cases); index 1% high and 3% (34 cases); dielectric constant κ 3% low and 37% (76 cases); Tauc gap 13% low and 23% (31 cases, and 1 with no value). Over amorphous materials of all sorts, they were 1% high and 2% for 50 bond lengths, and 1% high and 13% for 53 coordination numbers. No formation energy or thermal conductivity was compared.", "properties": {"density": {"bar": "met", "least_change_taken_as_resolved": "12%"}, "Young's modulus": {"bar": "missed, with an error in a change of 21% (23% among films), against a bar of 11% and 64% for predicting no change", "least_change_taken_as_resolved": "26%"}, "refractive index": {"bar": "missed, with an error in a change of 4.1% among films, against a bar of 3.5% and 19% for predicting no change", "least_change_taken_as_resolved": "7%"}, "dielectric constant κ": {"bar": "missed, with an error in a change of 37% (45% among films), against a bar of 15% and 90% for predicting no change", "least_change_taken_as_resolved": "57%"}, "Tauc gap": {"bar": "missed, with an error in a change of 23%, against a bar of 9% and 39% for predicting no change", "least_change_taken_as_resolved": "26%"}, "mean bond length": {"bar": "missed, with an error in a change of 2.7% among films, against a bar of 2% and 22% for predicting no change", "least_change_taken_as_resolved": "4%"}, "mean coordination number": {"bar": "missed, with an error in a change of 13% (15% among films), against a bar of 10% and 69% for predicting no change", "least_change_taken_as_resolved": "17%"}}}, "atoms_in_the_cell": {"Hf": 24, "O": 63, "Y": 10}, "density_g_per_cm3": 8.096, "youngs_modulus_gpa": 133.551, "mean_coordination": 6.412, "mean_bond_length_angstrom": 2.169, "formation_energy_ev_per_atom": -3.765, "static_dielectric_constant": 17.862, "refractive_index": 2.041, "tauc_gap_ev": 5.411, "bulk_modulus_gpa": 128.21, "shear_modulus_gpa": 50.344, "electronic_dielectric_constant": 4.045, "hse06_gap_between_levels_at_gamma_ev": 4.948, "failures": [], "structure_from_the_learned_potential": {"cubic_cell_side_angstrom": 10.834, "positions_angstrom": {"Hf": [[10.163, 0.177, 3.648], [4.926, 2.193, 5.129], [8.072, 6.774, 4.209], [0.08, 7.615, 5.154], [10.565, 8.81, 1.327], [2.87, 4.208, 7.523], [10.446, 4.828, 6.634], [5.39, 7.163, 2.468], [2.634, 8.863, 0.001], [3.237, 5.605, 4.11], [0.077, 6.747, 9.131], [7.948, 6.809, 0.65], [5.631, 5.404, 6.352], [8.13, 4.056, 8.992], [2.364, 8.642, 3.157], [5.361, 6.382, 9.513], [8.406, 1.132, 0.589], [7.347, 0.907, 8.138], [3.4, 3.571, 1.762], [8.016, 2.355, 5.419], [2.307, 10.444, 5.873], [0.643, 3.56, 9.871], [10.21, 10.17, 8.794], [0.283, 1.855, 7.079]], "O": [[5.799, 5.96, 0.541], [8.133, 4.835, 0.071], [3.76, 3.488, 4.058], [7.267, 5.933, 2.55], [6.626, 3.269, 4.416], [5.111, 2.691, 1.399], [2.855, 1.692, 2.365], [7.255, 9.728, 7.3], [1.778, 7.819, 9.234], [3.63, 9.837, 7.253], [5.417, 0.601, 3.965], [1.334, 3.715, 6.141], [7.715, 2.239, 9.817], [3.714, 5.476, 8.818], [10.448, 1.923, 10.581], [5.425, 7.155, 7.34], [9.928, 8.386, 8.147], [1.124, 0.099, 7.804], [9.5, 10.494, 1.745], [0.592, 0.749, 5.289], [9.889, 3.018, 5.58], [4.359, 8.219, 9.778], [6.592, 8.134, 3.972], [4.703, 3.566, 6.786], [0.457, 9.858, 10.448], [1.126, 5.03, 8.427], [5.328, 5.707, 4.429], [3.883, 7.559, 3.857], [1.977, 2.522, 8.441], [9.442, 7.251, 2.358], [1.7, 4.317, 2.958], [6.499, 5.042, 8.447], [8.334, 2.447, 1.998], [9.722, 7.624, 10.694], [1.616, 9.892, 1.693], [1.813, 8.524, 5.768], [0.224, 1.637, 2.774], [2.194, 3.138, 0.227], [7.559, 5.934, 5.966], [7.686, 2.912, 7.314], [6.615, 0.254, 0.941], [0.202, 9.153, 3.613], [9.444, 0.79, 7.491], [3.309, 5.754, 6.186], [1.449, 6.786, 3.823], [0.451, 6.665, 6.856], [0.156, 5.268, 10.779], [2.972, 10.307, 4.034], [6.71, 8.273, 1.278], [5.613, 0.498, 9.014], [3.983, 8.768, 1.646], [1.408, 7.527, 1.303], [9.975, 5.771, 4.741], [8.455, 0.525, 4.58], [3.157, 10.818, 10.56], [3.177, 1.495, 6.023], [9.269, 5.693, 8.201], [10.143, 3.304, 8.216], [8.972, 8.273, 5.319], [8.387, 10.502, 9.702], [3.969, 5.517, 2.176], [7.178, 7.526, 9.612], [6.415, 1.155, 6.247]], "Y": [[0.307, 5.731, 2.133], [4.662, 0.425, 1.984], [7.898, 7.63, 7.502], [6.841, 3.891, 1.847], [3.181, 7.67, 7.485], [6.773, 10.01, 5.155], [1.292, 1.025, 0.878], [6.292, 9.521, 10.257], [3.541, 0.743, 8.547], [1.686, 2.467, 4.174]]}}, "structure_relaxed_by_dft": {"cubic_cell_side_angstrom": 10.823, "positions_angstrom": {"Hf": [[10.149, 0.169, 3.647], [4.923, 2.188, 5.132], [8.064, 6.776, 4.198], [0.078, 7.606, 5.14], [10.555, 8.799, 1.324], [2.866, 4.194, 7.512], [10.443, 4.832, 6.624], [5.378, 7.156, 2.461], [2.633, 8.843, 0.009], [3.234, 5.6, 4.112], [0.075, 6.736, 9.118], [7.944, 6.797, 0.65], [5.633, 5.387, 6.349], [8.123, 4.056, 8.983], [2.363, 8.641, 3.177], [5.354, 6.373, 9.503], [8.389, 1.12, 0.587], [7.343, 0.921, 8.133], [3.4, 3.574, 1.757], [8.01, 2.352, 5.409], [2.294, 10.44, 5.883], [0.644, 3.55, 9.856], [10.202, 10.165, 8.789], [0.268, 1.862, 7.07]], "O": [[5.794, 5.958, 0.548], [8.127, 4.826, 0.077], [3.768, 3.48, 4.048], [7.257, 5.927, 2.549], [6.619, 3.276, 4.411], [5.109, 2.685, 1.396], [2.851, 1.697, 2.355], [7.248, 9.725, 7.306], [1.773, 7.812, 9.227], [3.622, 9.823, 7.259], [5.406, 0.599, 3.966], [1.331, 3.696, 6.138], [7.704, 2.237, 9.806], [3.703, 5.464, 8.814], [10.434, 1.909, 10.551], [5.42, 7.142, 7.337], [9.921, 8.385, 8.135], [1.122, 0.1, 7.788], [9.492, 10.488, 1.739], [0.572, 0.739, 5.288], [9.875, 3.027, 5.576], [4.356, 8.201, 9.768], [6.579, 8.127, 3.964], [4.703, 3.547, 6.794], [0.463, 9.847, 10.438], [1.117, 5.022, 8.403], [5.323, 5.692, 4.425], [3.881, 7.551, 3.87], [1.965, 2.518, 8.432], [9.428, 7.232, 2.352], [1.711, 4.312, 2.96], [6.488, 5.034, 8.436], [8.325, 2.44, 2.001], [9.719, 7.615, 10.678], [1.624, 9.874, 1.691], [1.819, 8.519, 5.719], [0.229, 1.629, 2.772], [2.193, 3.139, 0.223], [7.555, 5.931, 5.957], [7.682, 2.929, 7.304], [6.602, 0.245, 0.935], [0.189, 9.131, 3.59], [9.422, 0.797, 7.486], [3.306, 5.733, 6.183], [1.447, 6.77, 3.818], [0.461, 6.672, 6.851], [0.152, 5.26, 10.756], [2.941, 10.331, 4.024], [6.709, 8.264, 1.27], [5.609, 0.5, 9.008], [3.982, 8.743, 1.653], [1.404, 7.517, 1.303], [9.959, 5.776, 4.735], [8.443, 0.53, 4.568], [3.154, 10.801, 10.554], [3.176, 1.491, 6.015], [9.257, 5.697, 8.187], [10.125, 3.311, 8.21], [8.958, 8.281, 5.306], [8.383, 10.497, 9.7], [3.963, 5.513, 2.172], [7.176, 7.506, 9.599], [6.419, 1.166, 6.243]], "Y": [[0.313, 5.718, 2.119], [4.644, 0.418, 1.983], [7.887, 7.624, 7.493], [6.826, 3.885, 1.867], [3.182, 7.658, 7.486], [6.771, 9.998, 5.148], [1.294, 1.017, 0.874], [6.287, 9.505, 10.234], [3.545, 0.751, 8.546], [1.694, 2.451, 4.163]]}}, "run_times": ["melt and quench on the learned potential PET-MAD-S 1.6 (with VASP's single points, to correct its pressure), 5 runs (97 to 102 atoms): 4,033 to 11,276 s each on 4 vCPUs (AMD EPYC, Intel Xeon).", "r²SCAN+rVV10 relaxation in VASP, 6 runs (97 to 102 atoms): 285 to 1,017 s each on 16 vCPUs (AMD EPYC, Intel Xeon).", "r²SCAN response to a field in VASP, 4 runs (97 to 102 atoms): 1,213 to 3,642 s each on 16 vCPUs (AMD EPYC, Intel Xeon).", "r²SCAN+rVV10 force constants in VASP, 4 runs (97 to 102 atoms): 476 to 817 s each on 16 vCPUs (AMD EPYC, Intel Xeon).", "r²SCAN+rVV10 elastic constants in VASP, 6 runs (97 to 102 atoms): 798 to 1,555 s each on 16 vCPUs (AMD EPYC, Intel Xeon).", "HSE06 levels in VASP, 4 runs (97 to 102 atoms): 231 to 325 s each on 16 vCPUs (AMD EPYC).", "r²SCAN optical spectrum in VASP, 4 runs (97 to 102 atoms): 488 to 1,230 s each on 16 vCPUs (AMD EPYC, Intel Xeon).", "melt and quench on the learned potential PET-MAD-S 1.6 (97 atoms): 5,212 s on 4 vCPUs (Intel Xeon)."]}